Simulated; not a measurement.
{"formula": "Mg5CrS6", "space_group": "C2/m", "property": "electronic permittivity and Born charges", "method": {"name": "HSE06 perturbation theory, with the ions held, on the structure from r²SCAN, in its magnetic order", "program": "dft", "known_error": "In our tests of HSE06 on 15 magnetic insulators, beside four in which it gave no value or didn't finish, the electronic permittivity was typically 6% from the measured one, and no crystal's mean error was much over 10%, except in two compounds of Eu, whose values were 20 and 51% too high."}, "notes": ["The indices and the reflectance, at normal incidence, hold well below the gap and above the vibrations, and the polarisability is by Clausius and Mossotti's relation. A single permittivity is a mean over directions, and the single index and the reflectance follow from the mean electronic permittivity. The principal indices are listed lowest first, and the birefringence is their spread.", "Tensors have x along a and y in the plane of a and b, and a Born tensor is that of the atom at its site's listed position, with a row for each direction of the field. An element's sites are numbered in the structure's order.", "The remaining notes are on the crystal's structure and ground state.", "r²SCAN can choose the wrong magnetic order, or give one to a crystal that really has none.", "r²SCAN puts the magnetic metals Cr, Fe and Co too low in energy beside many of their compounds, so this crystal's energy above the hull may be too high."], "caution": "Some of these results are doubtful; see the notes after them.", "values": {"electronic_permittivity": 5.36, "refractive_index": 2.32, "principal_refractive_indices": [2.312, 2.314, 2.32], "birefringence": 0.008, "reflectance_below_the_gap": 0.157, "electronic_polarisability_Å3_per_formula_unit": 29.7, "electronic_permittivity_tensor": [[5.38, 0, -0.01], [0, 5.35, 0], [-0.01, 0, 5.36]], "born_charges_e": [{"site": "Mg1", "mean": 2.48, "tensor": [[2.55, 0, -0.07], [0, 2.31, 0], [-0.06, 0, 2.57]]}, {"site": "Mg2", "mean": 2.38, "tensor": [[2.26, 0, -0.06], [0, 2.37, 0], [-0.02, 0, 2.52]]}, {"site": "Mg3", "mean": 2.32, "tensor": [[2.42, 0, 0.04], [0, 2.37, 0], [0, 0, 2.15]]}, {"site": "Cr", "mean": 2.01, "tensor": [[2.13, 0, -0.1], [0, 1.93, 0], [-0.09, 0, 1.97]]}, {"site": "S1", "mean": -2.29, "tensor": [[-2.43, 0, 0.22], [0, -2.17, 0], [0.21, 0, -2.27]]}, {"site": "S2", "mean": -2.33, "tensor": [[-2.29, 0.05, -0.06], [-0.01, -2.35, 0.03], [-0.06, 0, -2.33]]}]}, "structure": {"cell": {"a": 6.326, "b": 11.064, "c": 6.323, "beta": 108.52}, "sites": [["Mg", "2a", 0, 0, 0], ["Mg", "4g", 0, 0.333, 0], ["Mg", "4h", 0, 0.1685, 0.5], ["Cr", "2d", 0, 0.5, 0.5], ["S", "4i", 0.2589, 0, 0.7412], ["S", "8j", 0.2544, 0.3337, 0.7524]], "relaxed_in": "r²SCAN", "starting_structure": "a calculated one from the Alexandria database"}, "ground_state": {"method": "r²SCAN", "program": "dft", "energy_above_hull_meV_per_atom": 34, "magnetic_order": "antiferromagnetic"}, "notes_on_the_results": {"notes": ["Those differ slightly, which adds to the error of any difference between the runs, and can by itself fail a check.", "The field's first k-mesh was too coarse, so HSE06's response is from a finer one.", "Where the gap without exact exchange is narrow or closed, as it is here, HSE06's electronic permittivity can be far off.", "The structure's stability wasn't tested in HSE06. In r²SCAN a vibration at Γ is imaginary, at 43i cm⁻¹.", "The remaining notes are on the crystal's structure and ground state.", "Without a U, the gap in r²SCAN of a compound with moments on an open d shell can be several times too narrow."]}, "run_times": {"this_property": ["HSE06 single point (24 atoms, 24 k-points, spin-polarised): 62 s on 16 vCPUs (Intel Xeon).", "HSE06 DFPT permittivity and Born charges with their ground state (24 atoms, 24 k-points, spin-polarised): 47 min on 32 vCPUs (Intel Xeon).", "PBEsol+U single point, 4 runs (24 atoms, spin-polarised): from 12 s (24 k-points) to 16 s (12 k-points, light settings) on 4 vCPUs, summing to 57 s.", "PBEsol+U single point (24 atoms, 90 k-points, spin-polarised): 14 s on 16 vCPUs (Intel Xeon).", "PBEsol+U search for the lowest filling of the orbitals, 2 runs (24 atoms, 9 k-points, spin-polarised, light settings): 19 s to 1.9 min each on 4 vCPUs (Intel Xeon).", "PBEsol+U single point with band energies, 3 runs (24 atoms, 90 k-points, spin-polarised): from 20 s (bands at 10 k-points) to 79 s (bands at 114 k-points) on 16 vCPUs (Intel Xeon), summing to 2.2 min.", "HSE06 DFPT permittivity and Born charges with their ground state (24 atoms, 90 k-points, further k-points of its own for the field's response, spin-polarised): 49 min on 32 vCPUs (Intel Xeon).", "Together these used 52 vCPU-hours."]}}